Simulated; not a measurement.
{"material": "amorphous Al₇₇Si₁₃Ca₁₀ oxide", "family": "silicate glasses and oxynitrides", "design": {"base": "Al", "second": "Si", "second_percent": 13, "third": "Ca", "third_percent": 10, "fourth": null, "fourth_percent": 0, "nitrogen": 0}, "nominal_atomic_percent": {"Al": 30.62, "Ca": 3.98, "O": 60.24, "Si": 5.17}, "method": "One cell of this glass, which learned potentials quenched from the melt and DFT then relaxed. One cell's values scatter about the glass's. Springs kept the hot anions from pairing. So fast a quench leaves more disorder than a real glass has, and the composition may really crystallise or unmix. VASP then calculated the cells in r²SCAN+rVV10 at one k-point, without spin. A cell counts as relaxed if no force is over 0.15 eV/Å. A learned potential proposes how the ions follow a strain or a field, and directions in which it slides are pinned. That can leave one cell's modulus a fifth too high. The moduli are Voigt's averages, an upper bound. Neighbours are counted within 1.32 times the cation's usual distance to its three nearest anions, and their means are over the cations. The mean bond length averages each kind of bond's median. The formation energy is from the elements' crystals and molecules, whose runs had their own cutoff and k-meshes, with no correction. The electrons' responses are plain r²SCAN's. The spectrum is of independent electrons on a finer mesh, with the empty bands raised by HSE06's shift. Tauc's line is fitted where α is 30,000 to 200,000 per cm, and no gap is given where it ends well below the cells' lowest transitions. The index is at 633 nm, from ε∞ in a finite field, with that spectrum's dispersion.", "check_against_measurements": {"summary": "Against measurements on dense films and bulk glasses of oxides and oxynitrides, this method's mean error, and its root-mean-square error in a change, were: density 1% low and 5% (45 cases); Young's modulus 18% low and 21% (29 cases); index 1% high and 3% (34 cases); dielectric constant κ 3% low and 37% (76 cases); Tauc gap 13% low and 23% (31 cases, and 1 with no value). Over amorphous materials of all sorts, they were 1% high and 2% for 50 bond lengths, and 1% high and 13% for 53 coordination numbers. No formation energy or thermal conductivity was compared.", "properties": {"density": {"bar": "met", "least_change_taken_as_resolved": "12%"}, "Young's modulus": {"bar": "missed, with an error in a change of 21% (23% among films), against a bar of 11% and 64% for predicting no change", "least_change_taken_as_resolved": "26%"}, "refractive index": {"bar": "missed, with an error in a change of 4.1% among films, against a bar of 3.5% and 19% for predicting no change", "least_change_taken_as_resolved": "7%"}, "dielectric constant κ": {"bar": "missed, with an error in a change of 37% (45% among films), against a bar of 15% and 90% for predicting no change", "least_change_taken_as_resolved": "45%"}, "Tauc gap": {"bar": "missed, with an error in a change of 23%, against a bar of 9% and 39% for predicting no change", "least_change_taken_as_resolved": "26%"}, "mean bond length": {"bar": "missed, with an error in a change of 2.7% among films, against a bar of 2% and 22% for predicting no change", "least_change_taken_as_resolved": "4%"}, "mean coordination number": {"bar": "missed, with an error in a change of 13% (15% among films), against a bar of 10% and 69% for predicting no change", "least_change_taken_as_resolved": "17%"}}}, "atoms_in_the_cell": {"Al": 30, "Ca": 4, "O": 59, "Si": 5}, "density_g_per_cm3": 2.829, "youngs_modulus_gpa": 115.571, "mean_coordination": 4.462, "mean_bond_length_angstrom": 1.857, "formation_energy_ev_per_atom": -3.212, "bulk_modulus_gpa": 79.893, "shear_modulus_gpa": 45.901, "failures": [], "structure_from_the_learned_potential": {"cubic_cell_side_angstrom": 10.657, "positions_angstrom": {"Al": [[8.925, 6.132, 9.073], [5.797, 0.233, 8.365], [0.47, 9.374, 8.356], [2.957, 4.561, 0.562], [4.975, 1.537, 5.565], [3.807, 7.307, 0.222], [6.026, 5.119, 10.353], [9.592, 7.358, 6.262], [0.328, 9.224, 3.023], [8.832, 7.075, 3.144], [6.635, 8.105, 9.286], [10.54, 3.08, 0.646], [8.029, 4.429, 2.016], [4.397, 9.148, 6.368], [7.867, 3.386, 9.739], [3.615, 6.638, 7.822], [9.883, 1.361, 8.697], [2.012, 7.433, 5.057], [5.358, 4.849, 5.63], [3.182, 9.618, 9.309], [2.895, 3.6, 6.936], [2.057, 2.23, 9.978], [0.666, 5.487, 7.012], [2.572, 10.49, 4.268], [10.214, 0.672, 5.556], [1.914, 1.159, 6.993], [6.084, 7.096, 1.73], [3.686, 5.755, 3.106], [8.56, 9.589, 7.584], [9.522, 1.472, 3.163]], "Ca": [[0.887, 4.313, 3.724], [7.516, 9.653, 4.281], [9.592, 8.919, 0.361], [7.723, 2.347, 6.178]], "O": [[0.711, 8.172, 9.604], [10.366, 5.822, 10.018], [8.594, 0.045, 6.215], [8.263, 7.602, 9.731], [9.643, 5.89, 7.451], [0.59, 6.778, 5.825], [2.922, 0.248, 2.602], [7.294, 3.204, 2.973], [1.385, 0.541, 5.359], [3.018, 4.39, 2.271], [1.778, 5.995, 8.33], [0.85, 9.907, 1.459], [2.161, 6.341, 0.338], [8.009, 0.809, 2.452], [10.221, 8.841, 7.013], [9.542, 2.152, 4.784], [1.944, 10.254, 8.094], [3.239, 7.757, 6.367], [0.163, 1.847, 10.063], [1.726, 8.898, 4.095], [5.529, 1.701, 1.669], [9.167, 5.376, 2.899], [3.278, 9.1, 0.487], [4.011, 10.431, 5.258], [4.333, 6.964, 1.956], [9.667, 10.261, 8.977], [10.071, 7.963, 2.307], [1.426, 3.754, 0.123], [5.902, 8.457, 5.73], [8.836, 3.626, 0.536], [1.379, 4.147, 6.214], [4.005, 5.03, 7.001], [7.327, 7.888, 2.595], [5.688, 3.185, 5.636], [10.59, 2.543, 2.289], [5.712, 7.7, 0.051], [7.074, 9.725, 8.67], [3.378, 7.791, 9.149], [3.32, 2.106, 6.085], [3.686, 2.877, 0.028], [7.992, 7.881, 7.134], [8.86, 7.711, 4.747], [5.642, 7.214, 8.006], [6.756, 5.479, 1.274], [2.344, 2.487, 8.263], [10.046, 10.497, 3.814], [2.511, 0.552, 10.477], [4.441, 9.823, 8.035], [4.99, 5.598, 4.166], [0.1, 1.352, 7.202], [5.296, 0.914, 9.85], [6.107, 1.057, 4.17], [6.759, 5.771, 6.152], [7.498, 5.063, 9.251], [6.009, 1.014, 6.894], [6.197, 3.296, 10.342], [8.413, 2.294, 8.555], [2.239, 6.173, 3.95], [4.326, 5.465, 10.284]], "Si": [[2.403, 10.31, 1.203], [5.112, 2.135, 0.182], [1.113, 6.581, 9.783], [6.571, 7.267, 6.616], [6.683, 1.727, 2.814]]}}, "structure_relaxed_by_dft": {"cubic_cell_side_angstrom": 10.643, "positions_angstrom": {"Al": [[8.912, 6.12, 9.067], [5.795, 0.229, 8.347], [0.471, 9.36, 8.357], [2.958, 4.559, 0.565], [4.967, 1.521, 5.549], [3.798, 7.307, 0.222], [6.013, 5.118, 10.328], [9.581, 7.344, 6.265], [0.33, 9.21, 3.019], [8.818, 7.066, 3.148], [6.631, 8.094, 9.27], [10.52, 3.099, 0.643], [8.007, 4.433, 2.007], [4.399, 9.127, 6.352], [7.845, 3.375, 9.723], [3.625, 6.626, 7.82], [9.864, 1.357, 8.692], [2.014, 7.426, 5.05], [5.359, 4.837, 5.633], [3.187, 9.606, 9.291], [2.902, 3.588, 6.931], [2.046, 2.238, 9.969], [0.673, 5.474, 7.001], [2.569, 10.483, 4.265], [10.199, 0.672, 5.553], [1.907, 1.157, 6.987], [6.077, 7.104, 1.72], [3.685, 5.761, 3.106], [8.554, 9.576, 7.579], [9.521, 1.471, 3.153]], "Ca": [[0.919, 4.3, 3.709], [7.505, 9.635, 4.281], [9.559, 8.92, 0.373], [7.71, 2.346, 6.159]], "O": [[0.697, 8.153, 9.6], [10.352, 5.791, 10.009], [8.585, 0.039, 6.205], [8.252, 7.586, 9.736], [9.635, 5.874, 7.444], [0.594, 6.776, 5.826], [2.91, 0.265, 2.602], [7.255, 3.212, 2.953], [1.379, 0.539, 5.356], [3.044, 4.383, 2.275], [1.781, 5.979, 8.327], [0.844, 9.897, 1.453], [2.157, 6.339, 0.354], [8.008, 0.821, 2.43], [10.206, 8.824, 7.018], [9.523, 2.145, 4.773], [1.945, 10.237, 8.079], [3.245, 7.735, 6.356], [0.161, 1.861, 10.048], [1.728, 8.891, 4.09], [5.509, 1.678, 1.66], [9.146, 5.369, 2.898], [3.278, 9.098, 0.487], [4.012, 10.409, 5.244], [4.328, 6.968, 1.956], [9.654, 10.249, 8.977], [10.053, 7.954, 2.309], [1.425, 3.764, 0.129], [5.91, 8.442, 5.721], [8.812, 3.625, 0.537], [1.394, 4.142, 6.191], [4.015, 5.016, 7.005], [7.321, 7.892, 2.589], [5.675, 3.173, 5.618], [10.584, 2.551, 2.283], [5.698, 7.701, 0.045], [7.073, 9.713, 8.665], [3.364, 7.783, 9.139], [3.319, 2.087, 6.084], [3.673, 2.876, 0.027], [7.982, 7.865, 7.149], [8.837, 7.693, 4.755], [5.633, 7.196, 7.994], [6.74, 5.485, 1.263], [2.334, 2.486, 8.253], [10.036, 10.483, 3.807], [2.503, 0.561, 10.456], [4.449, 9.794, 8.016], [4.97, 5.618, 4.19], [0.095, 1.348, 7.199], [5.276, 0.91, 9.823], [6.103, 1.044, 4.157], [6.772, 5.747, 6.145], [7.484, 5.053, 9.234], [6.01, 0.993, 6.868], [6.181, 3.296, 10.334], [8.391, 2.28, 8.542], [2.223, 6.176, 3.927], [4.313, 5.462, 10.264]], "Si": [[2.398, 10.309, 1.196], [5.098, 2.13, 0.176], [1.111, 6.565, 9.777], [6.573, 7.244, 6.605], [6.669, 1.723, 2.799]]}}, "run_times": ["melt and quench on the learned potential PET-MAD-S 1.6 (with VASP's single points, to correct its pressure), 6 runs (98 atoms): 3,658 to 6,635 s each on 4 vCPUs (AMD EPYC, Intel Xeon).", "r²SCAN+rVV10 relaxation in VASP, 6 runs (98 atoms): 206 to 706 s each on 16 vCPUs (AMD EPYC, Intel Xeon).", "r²SCAN response to a field in VASP, 4 runs (98 atoms): 479 to 1,136 s each on 16 vCPUs (AMD EPYC, Intel Xeon).", "r²SCAN+rVV10 force constants in VASP, 4 runs (98 atoms): 457 to 697 s each on 16 vCPUs (AMD EPYC, Intel Xeon).", "r²SCAN+rVV10 elastic constants in VASP, 6 runs (98 atoms): 674 to 1,186 s each on 16 vCPUs (AMD EPYC, Intel Xeon).", "HSE06 levels in VASP, 4 runs (98 atoms): 121 to 201 s each on 16 vCPUs (AMD EPYC, Intel Xeon).", "r²SCAN optical spectrum in VASP, 4 runs (98 atoms): 342 to 525 s each on 16 vCPUs (AMD EPYC, Intel Xeon)."]}